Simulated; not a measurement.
{"pair": "Ca–Ir", "atomic_numbers": [20, 77], "series": ["Short-range repulsion between Ca and another atom", "Short-range repulsion between Ir and another atom"], "about": "The energy of two neutral atoms as they're pushed together, over that of the separate atoms in the same method. It sets how an ion scatters and slows in plasma etching, sputtering and implantation. Each value is that of the lowest electronic state found with the nuclei at rest. A real collision can be too fast to stay in that state, and can eject electrons, and in a solid the neighbours change the last few eV.", "method": "All-electron calculations in PySCF, spin-unrestricted, with scalar relativity (spin-free X2C), Gaussian nuclei, density fitting and no spin–orbit coupling. The basis is Dyall's uncontracted all-electron triple-zeta one, to which we added even-tempered diffuse functions, and d and f functions in its gaps. It has no counterpoise correction. Of the functionals, r²SCAN is the main one, and only ωB97M-V has a term for dispersion.", "search": "At each distance r²SCAN searched the spins and the numbers of filled σ, π, δ and φ orbitals, in the like double-zeta basis, with real orbitals and the symmetry C2v. It moved one electron at a time, tried the neighbouring distances' configurations and orbitals, and tried opposite spins on the two atoms. The other methods ranked up to twelve of its configurations within 2 eV of its lowest, in that basis. Its own lowest few and each of theirs were then run in the triple-zeta basis, where each method gives its lowest. They all start from r²SCAN's orbitals, so they can miss a state that it puts higher or lacks, as where Hartree–Fock would part the two spins further, or slide into another of the same symmetry. No solution's stability was tested, so one may be a saddle point, and too high. For each free atom, up to eight within 2 eV were run in every method. A d-block atom was also run from every high-spin filling of its s and d orbitals, and of their hybrids. Under about 100 eV, Hartree–Fock then made a like search of its own for the pair, and gives the lower of its two results. MP2 and CCSD(T) weren't run on that search's states.", "correlated_methods": "CCSD(T) is unrestricted MP2 in the triple-zeta basis, plus the difference between CCSD(T) and MP2 in the double-zeta one, without its highest empty orbitals. For the pair it's the lowest over the configurations that are lowest in r²SCAN, ωB97M-V or MP2. A run with an amplitude over 0.6 has broken down, and isn't counted, for the pair or for an atom. CCSD(T) also needs the same Hartree–Fock determinant in both bases. So under 100 eV it isn't given where a jump in the difference between their MP2 correlation energies suggests otherwise, as at about 0.2% of points. MP2 and CCSD(T) correlate the outer 17 of the 97 electrons, and are given only at distances where a gap still lies between those and the rest. In MP2 tests of four heavy pairs that freeze shallow shells, that raised the repulsion by up to 4% at 20 to 110 eV, and by up to 16% at a few eV.", "formulas": "ZBL, Kr–C and Molière aren't calculations of this pair. They're the general screened Coulomb formulas that simulators of sputtering and implantation use, with the last two on Firsov's screening length, as in SDTrimSP's manual (Mutzke et al., report IPP 2019-02).", "numerical_checks": "A sample of 89 pairs was searched again, about twice as widely. Atoms with open d shells are the hardest to search, and there is one such atom in 39 of those pairs, and two in 14. Of the sample's 1845 distances, the second search was over 0.05 eV lower at 5 (at worst by 0.08 eV, for Mg–La at 2.2 Å, or 4% of its energy of 2.11 eV), and the first at 4 (at worst by 0.12 eV, for Br–Zr at 2 Å, or 7.1% of its energy of -1.67 eV). At 24 test geometries of 12 pairs, a much finer grid, exact integrals on the same density, and dropping fewer nearly dependent functions each moved r²SCAN's repulsion by at most 0.004 eV, and at most 0.7%.", "lab_check": "This sort of pair hasn't been checked against measurements, which we have only for pairs of noble gases. Pairs of noble gases missed our check against 26 curves of 14 pairs, which were fitted to the scattering of fast beams between 1954 and 1974, and mostly come from one review (Leonas, Sov. Phys. Usp. 15, 266 (1973)). At the middles of those curves, from 0.4 to 78 eV, r²SCAN's closest approach is off by a mean 5.4% (the mark was 5%, the signed mean is +3.7% and the worst 13%), CCSD(T)'s by 5.4% and the ZBL formula's by 9.7%. In its changes between pairs, of a mean 0.61 Å, r²SCAN is off by 21% (the mark was a third), with the right sign in 219 of the 222 over 0.1 Å.", "doubts": ["All the methods lack spin–orbit coupling, which is strong in Ir. In rough tests of six pairs with W, Pt, Pb or Bi (smeared r²SCAN without spin, in the double-zeta basis), it raised the repulsion by 8 to 48% at 2 to 5 eV, and moved it by up to 5% near 35 eV, and by at most 0.6% over 200 eV. So the last few eV are probably too low, and the free atom's spin needn't be the real one's.", "Some of these results are doubtful; see the notes after them."], "free_atoms_in_r²SCAN": {"Ca": {"spin": 0, "highest_filled_level_eV": -3.83}, "Ir": {"spin": 3, "highest_filled_level_eV": -5.71}}, "energies_eV": [{"distance_Å": 0.3, "r²SCAN": 8766.5, "LDA": 8747.8, "PBE0": 8762.3, "ωB97M-V": 8766.7, "Hartree–Fock": 8772.6, "ZBL": 9484.7, "Kr–C": 8807.6, "Molière": 9375.9}, {"distance_Å": 0.35, "r²SCAN": 5875.0, "LDA": 5858.6, "PBE0": 5871.9, "ωB97M-V": 5875.7, "Hartree–Fock": 5882.5, "ZBL": 6358.2, "Kr–C": 5882.0, "Molière": 6553.6}, {"distance_Å": 0.4, "r²SCAN": 4042.0, "LDA": 4028.2, "PBE0": 4039.8, "ωB97M-V": 4042.8, "Hartree–Fock": 4049.3, "ZBL": 4411.3, "Kr–C": 4056.6, "Molière": 4723.3}, {"distance_Å": 0.45, "r²SCAN": 2842.0, "LDA": 2830.6, "PBE0": 2840.8, "ωB97M-V": 2843.1, "Hartree–Fock": 2849.3, "ZBL": 3145.9, "Kr–C": 2871.3, "Molière": 3479.1}, {"distance_Å": 0.5, "r²SCAN": 2048.7, "LDA": 2038.9, "PBE0": 2047.9, "ωB97M-V": 2049.9, "Hartree–Fock": 2055.7, "ZBL": 2294.3, "Kr–C": 2076.6, "Molière": 2604.0}, {"distance_Å": 0.6, "r²SCAN": 1135.9, "LDA": 1128.2, "PBE0": 1135.8, "ωB97M-V": 1137.5, "Hartree–Fock": 1143.5, "ZBL": 1285.7, "Kr–C": 1143.8, "Molière": 1509.0}, {"distance_Å": 0.7, "r²SCAN": 656.8, "LDA": 650.3, "PBE0": 656.9, "ωB97M-V": 658.4, "Hartree–Fock": 665.0, "ZBL": 759.3, "Kr–C": 664.2, "Molière": 902.3}, {"distance_Å": 0.8, "r²SCAN": 382.8, "LDA": 377.7, "PBE0": 383.1, "ωB97M-V": 384.3, "Hartree–Fock": 390.4, "MP2": 384.8, "CCSD(T)": 386.8, "ZBL": 466.3, "Kr–C": 401.0, "Molière": 551.3}, {"distance_Å": 0.9, "r²SCAN": 227.1, "LDA": 223.0, "PBE0": 227.6, "ωB97M-V": 228.6, "Hartree–Fock": 234.2, "MP2": 228.5, "CCSD(T)": 230.5, "ZBL": 295.2, "Kr–C": 249.0, "Molière": 342.4}, {"distance_Å": 1.0, "r²SCAN": 137.5, "LDA": 134.1, "PBE0": 138.0, "ωB97M-V": 139.0, "Hartree–Fock": 144.4, "MP2": 138.6, "CCSD(T)": 140.5, "ZBL": 191.7, "Kr–C": 158.0, "Molière": 215.3}, {"distance_Å": 1.1, "r²SCAN": 84.03, "LDA": 81.03, "PBE0": 84.57, "ωB97M-V": 85.55, "Hartree–Fock": 90.72, "MP2": 84.88, "CCSD(T)": 86.83, "ZBL": 127.2, "Kr–C": 101.9, "Molière": 136.7}, {"distance_Å": 1.2, "r²SCAN": 50.86, "LDA": 48.17, "PBE0": 51.42, "ωB97M-V": 52.39, "Hartree–Fock": 57.43, "MP2": 51.55, "CCSD(T)": 53.47, "ZBL": 86.1, "Kr–C": 66.47, "Molière": 87.58}, {"distance_Å": 1.3, "r²SCAN": 29.88, "LDA": 27.42, "PBE0": 30.45, "ωB97M-V": 31.39, "Hartree–Fock": 36.28, "MP2": 30.42, "CCSD(T)": 32.28, "ZBL": 59.31, "Kr–C": 43.79, "Molière": 56.49}, {"distance_Å": 1.4, "r²SCAN": 16.62, "LDA": 14.36, "PBE0": 17.22, "ωB97M-V": 18.11, "Hartree–Fock": 22.84, "MP2": 17.04, "CCSD(T)": 18.83, "ZBL": 41.52, "Kr–C": 29.08, "Molière": 36.65}, {"distance_Å": 1.5, "r²SCAN": 8.389, "LDA": 6.292, "PBE0": 9.023, "ωB97M-V": 9.865, "Hartree–Fock": 14.47, "MP2": 8.717, "CCSD(T)": 10.43, "ZBL": 29.5, "Kr–C": 19.43, "Molière": 23.9}, {"distance_Å": 1.6, "r²SCAN": 3.421, "LDA": 1.461, "PBE0": 4.087, "ωB97M-V": 4.888, "Hartree–Fock": 9.391, "MP2": 3.677, "CCSD(T)": 5.304, "ZBL": 21.24, "Kr–C": 13.05, "Molière": 15.66}, {"distance_Å": 1.8, "r²SCAN": -1.05, "LDA": -2.807, "PBE0": -0.349, "ωB97M-V": 0.4, "Hartree–Fock": 4.687, "MP2": -0.765, "CCSD(T)": 0.58, "ZBL": 11.41, "Kr–C": 5.958, "Molière": 6.795}, {"distance_Å": 2.0, "r²SCAN": -2.505, "LDA": -3.921, "PBE0": -1.802, "ωB97M-V": -1.086, "Hartree–Fock": 2.534, "MP2": -1.953, "CCSD(T)": -1.071, "ZBL": 6.378, "Kr–C": 2.758, "Molière": 2.985}], "closest_approach": {"about": "The turning point of a head-on collision with that energy in the centre-of-mass frame, by interpolating each method's energies.", "values": [{"energy_eV": 1, "distance_Å": {"r²SCAN": 1.681, "LDA": 1.614, "PBE0": 1.712, "ωB97M-V": 1.756, "MP2": 1.689, "CCSD(T)": 1.77, "ZBL": 2.706, "Kr–C": 2.267, "Molière": 2.27}, "formulas'_errors_in_%_of_r²SCAN's_distance": {"ZBL": 61.0, "Kr–C": 34.9, "Molière": 35.0}, "of_the_methods_but_Hartree–Fock": {"spread_in_%_of_r²SCAN's_distance": 9.3, "against_ZBL": "all stop the atoms closer together"}}, {"energy_eV": 3, "distance_Å": {"r²SCAN": 1.612, "LDA": 1.561, "PBE0": 1.633, "ωB97M-V": 1.659, "Hartree–Fock": 1.943, "MP2": 1.619, "CCSD(T)": 1.672, "ZBL": 2.276, "Kr–C": 1.978, "Molière": 1.999}, "formulas'_errors_in_%_of_r²SCAN's_distance": {"ZBL": 41.2, "Kr–C": 22.7, "Molière": 24.0}, "of_the_methods_but_Hartree–Fock": {"spread_in_%_of_r²SCAN's_distance": 6.9, "against_ZBL": "all stop the atoms closer together"}}, {"energy_eV": 10, "distance_Å": {"r²SCAN": 1.476, "LDA": 1.448, "PBE0": 1.485, "ωB97M-V": 1.498, "Hartree–Fock": 1.584, "MP2": 1.481, "CCSD(T)": 1.507, "ZBL": 1.844, "Kr–C": 1.667, "Molière": 1.707}, "formulas'_errors_in_%_of_r²SCAN's_distance": {"ZBL": 25.0, "Kr–C": 13.0, "Molière": 15.6}, "of_the_methods_but_Hartree–Fock": {"spread_in_%_of_r²SCAN's_distance": 4.0, "against_ZBL": "all stop the atoms closer together"}}, {"energy_eV": 30, "distance_Å": {"r²SCAN": 1.299, "LDA": 1.285, "PBE0": 1.303, "ωB97M-V": 1.309, "Hartree–Fock": 1.341, "MP2": 1.303, "CCSD(T)": 1.314, "ZBL": 1.495, "Kr–C": 1.392, "Molière": 1.447}, "formulas'_errors_in_%_of_r²SCAN's_distance": {"ZBL": 15.1, "Kr–C": 7.2, "Molière": 11.3}, "of_the_methods_but_Hartree–Fock": {"spread_in_%_of_r²SCAN's_distance": 2.3, "against_ZBL": "all stop the atoms closer together"}}, {"energy_eV": 100, "distance_Å": {"r²SCAN": 1.065, "LDA": 1.058, "PBE0": 1.066, "ωB97M-V": 1.068, "Hartree–Fock": 1.079, "MP2": 1.067, "CCSD(T)": 1.071, "ZBL": 1.161, "Kr–C": 1.104, "Molière": 1.17}, "formulas'_errors_in_%_of_r²SCAN's_distance": {"ZBL": 9.1, "Kr–C": 3.7, "Molière": 9.9}, "of_the_methods_but_Hartree–Fock": {"spread_in_%_of_r²SCAN's_distance": 1.2, "against_ZBL": "all stop the atoms closer together"}}, {"energy_eV": 300, "distance_Å": {"r²SCAN": 0.846, "LDA": 0.843, "PBE0": 0.846, "ωB97M-V": 0.847, "Hartree–Fock": 0.851, "MP2": 0.847, "CCSD(T)": 0.848, "ZBL": 0.896, "Kr–C": 0.86, "Molière": 0.928}, "formulas'_errors_in_%_of_r²SCAN's_distance": {"ZBL": 5.9, "Kr–C": 1.7, "Molière": 9.7}, "of_the_methods_but_Hartree–Fock": {"spread_in_%_of_r²SCAN's_distance": 0.6, "against_ZBL": "all stop the atoms closer together"}}, {"energy_eV": 1000, "distance_Å": {"r²SCAN": 0.623, "LDA": 0.621, "PBE0": 0.623, "ωB97M-V": 0.623, "Hartree–Fock": 0.624, "ZBL": 0.647, "Kr–C": 0.624, "Molière": 0.68}, "formulas'_errors_in_%_of_r²SCAN's_distance": {"ZBL": 3.8, "Kr–C": 0.2, "Molière": 9.1}, "of_the_methods_but_Hartree–Fock": {"spread_in_%_of_r²SCAN's_distance": 0.3, "against_ZBL": "all stop the atoms closer together"}}, {"energy_eV": 3000, "distance_Å": {"r²SCAN": 0.4421, "LDA": 0.4415, "PBE0": 0.442, "ωB97M-V": 0.4421, "Hartree–Fock": 0.4424, "ZBL": 0.4573, "Kr–C": 0.4435, "Molière": 0.4753}, "formulas'_errors_in_%_of_r²SCAN's_distance": {"ZBL": 3.4, "Kr–C": 0.3, "Molière": 7.5}, "of_the_methods_but_Hartree–Fock": {"spread_in_%_of_r²SCAN's_distance": 0.1, "against_ZBL": "all stop the atoms closer together"}}]}, "momentum_transfer_cross_section": {"about": "The classical scattering integral of 1 − cos θ over the impact area, at that energy in the centre-of-mass frame, by our own quadrature. A calculated curve counts only where it's positive, so the pair's attraction is left out. The nuclear stopping is the energy that the moving atom loses to one at rest, integrated over the impact area, and so is that area times half its loss in a head-on collision. It's for the elements' mean masses, and leaves out electronic stopping.", "values": [{"energy_eV": 100, "area_Å²": {"r²SCAN": 4.08, "LDA": 4.03, "PBE0": 4.09, "ωB97M-V": 4.1, "MP2": 4.1, "CCSD(T)": 4.13, "ZBL": 4.93, "Kr–C": 4.42, "Molière": 4.89}, "formulas'_errors_in_%_of_r²SCAN's_area": {"ZBL": 20.7, "Kr–C": 8.2, "Molière": 19.8}, "nuclear_stopping": {"Ca on Ir": {"energy_in_the_laboratory_eV": 121, "eV_Å²": {"r²SCAN": 141.0, "ZBL": 170.0}}, "Ir on Ca": {"energy_in_the_laboratory_eV": 580, "eV_Å²": {"r²SCAN": 676.0, "ZBL": 816.0}}}}, {"energy_eV": 300, "area_Å²": {"r²SCAN": 2.65, "LDA": 2.63, "PBE0": 2.65, "ωB97M-V": 2.65, "MP2": 2.66, "CCSD(T)": 2.66, "ZBL": 3.01, "Kr–C": 2.76, "Molière": 3.17}, "formulas'_errors_in_%_of_r²SCAN's_area": {"ZBL": 13.5, "Kr–C": 4.2, "Molière": 19.7}, "nuclear_stopping": {"Ca on Ir": {"energy_in_the_laboratory_eV": 363, "eV_Å²": {"r²SCAN": 274.0, "ZBL": 311.0}}, "Ir on Ca": {"energy_in_the_laboratory_eV": 1739, "eV_Å²": {"r²SCAN": 1320.0, "ZBL": 1490.0}}}}, {"energy_eV": 1000, "area_Å²": {"r²SCAN": 1.5, "LDA": 1.49, "PBE0": 1.5, "ωB97M-V": 1.5, "ZBL": 1.62, "Kr–C": 1.51, "Molière": 1.79}, "formulas'_errors_in_%_of_r²SCAN's_area": {"ZBL": 8.3, "Kr–C": 0.6, "Molière": 19.1}, "nuclear_stopping": {"Ca on Ir": {"energy_in_the_laboratory_eV": 1209, "eV_Å²": {"r²SCAN": 518.0, "ZBL": 560.0}}, "Ir on Ca": {"energy_in_the_laboratory_eV": 5796, "eV_Å²": {"r²SCAN": 2480.0, "ZBL": 2690.0}}}}, {"energy_eV": 3000, "area_Å²": {"r²SCAN": 0.791, "LDA": 0.789, "PBE0": 0.791, "ωB97M-V": 0.791, "ZBL": 0.847, "Kr–C": 0.794, "Molière": 0.933}, "formulas'_errors_in_%_of_r²SCAN's_area": {"ZBL": 7.1, "Kr–C": 0.4, "Molière": 17.9}, "nuclear_stopping": {"Ca on Ir": {"energy_in_the_laboratory_eV": 3626, "eV_Å²": {"r²SCAN": 819.0, "ZBL": 877.0}}, "Ir on Ca": {"energy_in_the_laboratory_eV": 17388, "eV_Å²": {"r²SCAN": 3930.0, "ZBL": 4210.0}}}}]}, "electronic_states": {"about": "In r²SCAN. The screening is the energy as a share of the bare nuclei's repulsion. The spin is the excess of electrons with one spin over those with the other, or 2S. Where S² is well over S(S + 1), the determinant mixes several spin states, and its spin needn't be the true ground state's. Other methods' spins are given where their lowest configuration's differs. A dipole is positive if the second atom's end is. The next configuration's energy is over the lowest's, and is given only where one that was run lies within 1 eV. It has to differ in its numbers of σ, π, δ or φ electrons, or of doubly filled orbitals.", "values": [{"distance_Å": 0.3, "screening": 0.119, "electrons": "36 σ, 41 π, 16 δ, 4 φ", "spin": 1, "S²": 0.88, "highest_filled_level_eV": -4.56, "dipole_D": 3.18, "next_configuration_eV": 0.17, "starts_tried": 21}, {"distance_Å": 0.35, "screening": 0.0927, "electrons": "36 σ, 40 π, 17 δ, 4 φ", "spin": 1, "S²": 0.75, "highest_filled_level_eV": -4.5, "dipole_D": 3.14, "next_configuration_eV": 0.51, "starts_tried": 14}, {"distance_Å": 0.4, "screening": 0.0729, "electrons": "36 σ, 40 π, 17 δ, 4 φ", "spin": 1, "S²": 0.75, "highest_filled_level_eV": -4.21, "dipole_D": 2.4, "next_configuration_eV": 0.6, "starts_tried": 15}, {"distance_Å": 0.45, "screening": 0.0577, "electrons": "36 σ, 40 π, 17 δ, 4 φ", "spin": 1, "S²": 0.76, "highest_filled_level_eV": -2.53, "dipole_D": 0.46, "next_configuration_eV": 0.84, "starts_tried": 18}, {"distance_Å": 0.5, "screening": 0.0462, "electrons": "36 σ, 41 π, 16 δ, 4 φ", "spin": 1, "S²": 0.75, "highest_filled_level_eV": -2.02, "dipole_D": -0.69, "next_configuration_eV": 0.5, "starts_tried": 8}, {"distance_Å": 0.6, "screening": 0.0307, "electrons": "36 σ, 41 π, 16 δ, 4 φ", "spin": 1, "S²": 0.75, "highest_filled_level_eV": -1.89, "dipole_D": -1.16, "next_configuration_eV": 0.43, "starts_tried": 8}, {"distance_Å": 0.7, "screening": 0.0207, "electrons": "37 σ, 40 π, 16 δ, 4 φ", "spin": 1, "S²": 0.75, "highest_filled_level_eV": -2.56, "dipole_D": -1.99, "starts_tried": 6}, {"distance_Å": 0.8, "screening": 0.0138, "electrons": "37 σ, 40 π, 16 δ, 4 φ", "spin": 1, "S²": 0.75, "highest_filled_level_eV": -3.18, "dipole_D": -1.16, "starts_tried": 6}, {"distance_Å": 0.9, "screening": 0.00922, "electrons": "37 σ, 40 π, 16 δ, 4 φ", "spin": 1, "S²": 0.75, "highest_filled_level_eV": -3.31, "dipole_D": -1.11, "starts_tried": 6}, {"distance_Å": 1.0, "screening": 0.0062, "electrons": "37 σ, 40 π, 16 δ, 4 φ", "spin": 1, "S²": 0.75, "highest_filled_level_eV": -3.34, "dipole_D": -1.61, "starts_tried": 6}, {"distance_Å": 1.1, "screening": 0.00417, "electrons": "37 σ, 40 π, 16 δ, 4 φ", "spin": 1, "S²": 0.75, "highest_filled_level_eV": -3.31, "dipole_D": -2.36, "starts_tried": 6}, {"distance_Å": 1.2, "screening": 0.00275, "electrons": "37 σ, 40 π, 16 δ, 4 φ", "spin": 1, "S²": 0.76, "highest_filled_level_eV": -3.27, "dipole_D": -3.18, "starts_tried": 6}, {"distance_Å": 1.3, "screening": 0.00175, "electrons": "37 σ, 40 π, 16 δ, 4 φ", "spin": 1, "S²": 0.76, "highest_filled_level_eV": -3.25, "dipole_D": -3.94, "starts_tried": 6}, {"distance_Å": 1.4, "screening": 0.00105, "electrons": "37 σ, 40 π, 16 δ, 4 φ", "spin": 1, "S²": 0.76, "highest_filled_level_eV": -3.31, "dipole_D": -4.57, "starts_tried": 6}, {"distance_Å": 1.5, "screening": 0.000567, "electrons": "37 σ, 40 π, 16 δ, 4 φ", "spin": 1, "S²": 0.76, "highest_filled_level_eV": -3.43, "dipole_D": -5.05, "starts_tried": 8}, {"distance_Å": 1.6, "screening": 0.000247, "electrons": "37 σ, 40 π, 16 δ, 4 φ", "spin": 1, "S²": 0.76, "highest_filled_level_eV": -3.62, "dipole_D": -5.42, "starts_tried": 11}, {"distance_Å": 1.8, "screening": -8.53e-05, "electrons": "37 σ, 40 π, 16 δ, 4 φ", "spin": 1, "S²": 0.76, "highest_filled_level_eV": -3.91, "dipole_D": -6.02, "next_configuration_eV": 0.92, "starts_tried": 14}, {"distance_Å": 2.0, "screening": -0.000226, "electrons": "38 σ, 40 π, 15 δ, 4 φ", "spin": 1, "S²": 0.77, "highest_filled_level_eV": -3.94, "dipole_D": -6.13, "next_configuration_eV": 0.33, "starts_tried": 14}]}, "convergence_with_the_basis": [{"distance_Å": 0.45, "r²SCAN_eV": {"double_zeta": 2871.5, "triple_zeta": 2842.0, "quadruple_zeta": 2838.7}, "triple_over_quadruple_in_%": 0.1}, {"distance_Å": 0.9, "r²SCAN_eV": {"double_zeta": 234.4, "triple_zeta": 227.1, "quadruple_zeta": 226.0}, "triple_over_quadruple_in_%": 0.5}, {"distance_Å": 1.3, "r²SCAN_eV": {"double_zeta": 31.66, "triple_zeta": 29.88, "quadruple_zeta": 29.6}, "triple_over_quadruple_in_%": 0.9}, {"distance_Å": 1.6, "r²SCAN_eV": {"double_zeta": 4.091, "triple_zeta": 3.421, "quadruple_zeta": 3.342}, "triple_over_quadruple_in_%": 2.4}], "against_VASP": {"about": "How close VASP's PAW files can come. These are other runs than those above: r²SCAN without spin and with Fermi smearing of 0.3 eV, for the pair and its atoms, so that both codes treat spin and occupations alike. The values are free energies. VASP had its PBE-made files, a cubic box of 11 Å and the stated cutoff. Its error is against PySCF with all electrons, and includes those of its frozen cores, its overlapping spheres, its cutoff and its box, and that of PySCF's basis. The box's reached 3.5% in tests with Cs, at 3 eV. VASP's error is given as a percentage only where the all-electron repulsion is over 3 eV. A null is a run that didn't converge or finish, as VASP's may not where its spheres overlap far.", "values": [{"distance_Å": 1.0, "all_electrons_eV": 136.9, "VASP_eV": {"Ca_pv and Ir at 400 eV": 77.45, "Ca_sv and Ir at 400 eV": 93.04, "Ca_sv_GW and Ir_sv_GW at 900 eV": 160.9}, "error_in_%": {"Ca_pv and Ir at 400 eV": -43.4, "Ca_sv and Ir at 400 eV": -32.0, "Ca_sv_GW and Ir_sv_GW at 900 eV": 17.5}}, {"distance_Å": 1.1, "all_electrons_eV": 83.42, "VASP_eV": {"Ca_pv and Ir at 400 eV": 47.76, "Ca_sv and Ir at 400 eV": 56.14, "Ca_sv_GW and Ir_sv_GW at 900 eV": 98.41}, "error_in_%": {"Ca_pv and Ir at 400 eV": -42.7, "Ca_sv and Ir at 400 eV": -32.7, "Ca_sv_GW and Ir_sv_GW at 900 eV": 18.0}}, {"distance_Å": 1.2, "all_electrons_eV": 50.28, "VASP_eV": {"Ca_pv and Ir at 400 eV": 29.18, "Ca_sv and Ir at 400 eV": 36.08, "Ca_sv_GW and Ir_sv_GW at 900 eV": 58.4}, "error_in_%": {"Ca_pv and Ir at 400 eV": -42.0, "Ca_sv and Ir at 400 eV": -28.3, "Ca_sv_GW and Ir_sv_GW at 900 eV": 16.1}}, {"distance_Å": 1.3, "all_electrons_eV": 29.32, "VASP_eV": {"Ca_pv and Ir at 400 eV": 17.37, "Ca_sv and Ir at 400 eV": 24.0, "Ca_sv_GW and Ir_sv_GW at 900 eV": 33.18}, "error_in_%": {"Ca_pv and Ir at 400 eV": -40.8, "Ca_sv and Ir at 400 eV": -18.1, "Ca_sv_GW and Ir_sv_GW at 900 eV": 13.2}}, {"distance_Å": 1.4, "all_electrons_eV": 16.08, "VASP_eV": {"Ca_pv and Ir at 400 eV": 9.739, "Ca_sv and Ir at 400 eV": 15.06, "Ca_sv_GW and Ir_sv_GW at 900 eV": 17.66}, "error_in_%": {"Ca_pv and Ir at 400 eV": -39.4, "Ca_sv and Ir at 400 eV": -6.3, "Ca_sv_GW and Ir_sv_GW at 900 eV": 9.8}}, {"distance_Å": 1.5, "all_electrons_eV": 7.854, "VASP_eV": {"Ca_pv and Ir at 400 eV": 4.786, "Ca_sv and Ir at 400 eV": 8.347, "Ca_sv_GW and Ir_sv_GW at 900 eV": 8.395}, "error_in_%": {"Ca_pv and Ir at 400 eV": -39.1, "Ca_sv and Ir at 400 eV": 6.3, "Ca_sv_GW and Ir_sv_GW at 900 eV": 6.9}}, {"distance_Å": 1.6, "all_electrons_eV": 2.882, "VASP_eV": {"Ca_pv and Ir at 400 eV": 1.604, "Ca_sv and Ir at 400 eV": 3.67, "Ca_sv_GW and Ir_sv_GW at 900 eV": 3.033}}, {"distance_Å": 1.8, "all_electrons_eV": -1.697, "VASP_eV": {"Ca_pv and Ir at 400 eV": -1.664, "Ca_sv and Ir at 400 eV": -1.217, "Ca_sv_GW and Ir_sv_GW at 900 eV": -1.705}}, {"distance_Å": 2.0, "all_electrons_eV": -3.299, "VASP_eV": {"Ca_pv and Ir at 400 eV": -3.061, "Ca_sv and Ir at 400 eV": -3.104, "Ca_sv_GW and Ir_sv_GW at 900 eV": -3.329}}, {"distance_Å": 2.2, "all_electrons_eV": -3.892, "VASP_eV": {"Ca_pv and Ir at 400 eV": -3.689, "Ca_sv and Ir at 400 eV": -3.816, "Ca_sv_GW and Ir_sv_GW at 900 eV": -3.923}}]}, "notes_on_the_results": {"doubts": ["At 1.5, 1.6 Å MP2 is over 1.5 eV and over 10% from CCSD(T), so its second order isn't enough there."]}, "run_times": ["a free atom's levels in PySCF, in r²SCAN and then Hartree–Fock, to choose its frozen core, 2 runs (1 atoms): 3 to 10 s each on 16 vCPUs (AMD EPYC).", "all-electron runs of a free atom in PySCF: a search of its configurations in r²SCAN, and then LDA, PBE0, ωB97M-V, Hartree–Fock, MP2 and CCSD(T), 2 runs (1 atoms): 25 to 340 s each on 16 vCPUs (AMD EPYC, Intel Xeon).", "all-electron runs of the pair at each distance in PySCF: a search of its configurations in r²SCAN, and then LDA, PBE0, ωB97M-V, Hartree–Fock, MP2 and CCSD(T) (2 atoms): 5,150 s on 32 vCPUs (Intel Xeon).", "a search of the pair's configurations, in all-electron Hartree–Fock in PySCF (2 atoms): 2,874 s on 16 vCPUs (AMD EPYC).", "all-electron runs of a free atom in PySCF, from each high-spin filling of its s and d orbitals: r²SCAN, LDA, PBE0, ωB97M-V, Hartree–Fock, MP2 and CCSD(T) (1 atoms): 779 s on 16 vCPUs (AMD EPYC).", "all-electron r²SCAN single points without spin in PySCF, of the pair and its atoms (2 atoms): 175 s on 16 vCPUs (AMD EPYC)."]}